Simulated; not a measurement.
{"formula": "Ni2IrPt", "space_group": "P4/mmm", "property": "optical response and colour of a metal", "method": {"name": "r²SCAN", "program": "dft", "known_error": "In our tests on 21 metals, its reflectance near 633 nm missed the measured one by 4 percentage points in the median, but by 19 to 28 in copper, TiN and AuAl₂, and in an earlier test by 38 in VN."}, "notes": ["The spectrum is that of independent particles, without local fields or spin–orbit coupling. The free electrons' damping isn't calculated, but taken as 0.1 eV. The transitions between bands are smeared by 0.1 eV, and their lifetimes, which would smooth peaks and dips, are left out.", "A reflectance is a flat surface's at normal incidence, and the colour is that of its mirror reflection in daylight. They and ε are means over polarisations. The film is free-standing and has that mean ε, and the sunlight is AM1.5G. The sphere is far smaller than the wavelength, and a value for a range is a mean over photon energy.", "These are the figures of the magnetic order that is given, and can change much with that order. The plasma energy and colour can be far off if the moments are false.", "The lowest plasmon is taken as the first energy at which ε₁ rises through zero with an ε₂ under 2, or under 5 if that zero is sharp. The strongest peak of energy loss can lie far higher. Over 8 eV ε₁ often grazes zero, so the plasmon can be many eV wide, and another zero could have counted. Its energy hasn't been tested against measurement.", "The remaining notes are on the crystal's structure and ground state.", "r²SCAN can give a metal moments that are too large, or that the real one lacks, and can choose the wrong order."], "structure": {"cell": {"a": 2.681, "c": 7.116}, "sites": [["Ni", "2g", 0, 0, 0.2437], ["Ir", "1c", 0.5, 0.5, 0], ["Pt", "1d", 0.5, 0.5, 0.5]], "relaxed_in": "r²SCAN", "starting_structure": "a calculated one from the Alexandria database"}, "values": {"unscreened_plasma_energy_of_free_electrons_eV": 4.27, "least_unscreened_plasma_energy_over_polarisations_eV": 2.73, "polarisation_of_plasmon_and_onset": "across c", "lowest_plasmon_eV": 23.13, "interband_onset_eV": null, "reflectance_percent": {"450 nm": 73, "550 nm": 75, "633 nm": 76, "650 nm": 77}, "permittivity_at_633_nm": {"ε1": -24, "ε2": 29}, "interband_ε2": {"0.5 eV": 208, "0.75 eV": 147, "1 eV": 108, "1.25 eV": 69, "1.5 eV": 46, "2 eV": 28, "3 eV": 12, "5 eV": 5.0}, "plasmonic_quality_−ε1/ε2_at_633_nm": 0.83, "colour_CIELAB": {"L*": 89, "a*": 0, "b*": 2, "C*": 2}, "sunlight_absorbed_by_an_opaque_piece_percent": 23, "daylight_through_a_10_nm_film_percent": 14, "width_of_hyperbolic_range_eV": 0.0, "absorption_of_a_small_sphere_in_water_um2_per_um3": {"400 to 700 nm": 9.9, "700 to 1350 nm": 1.8}, "mean_interband_ε2_from_800_to_2500_nm": 110}, "ground_state": {"method": "r²SCAN", "program": "dft", "energy_above_hull_meV_per_atom": 36, "magnetic_order": "antiferromagnetic"}, "notes_on_the_results": {"notes": ["The free electrons' plasma energy is 4.27 eV (4.9 across c and 2.7 along c). The plasmon is given for light polarised across c, where the crystal conducts best. That polarisation's ε₁ first rises through zero at 6.38 eV, but with an ε₂ of 3.9 that is too damped to count as a plasmon. With such a loss a zero counts only if its width is under a fifth of its energy, and this one's width is 2.78 eV. The lowest zero that is sharp, or has little loss, is the plasmon at 23.13 eV.", "Up to 8 eV, the mean ε₂ of the transitions between bands has a local peak of 4.8 at 6.8 eV. For light polarised across c, the ε₂ of the transitions between bands is already over 1 at 0.3 eV, the lowest energy that is looked at, so no onset is given. A clear window, in which it stays under 1 just above the plasmon, is looked for only where the plasmon lies under 5 eV.", "At 633 nm, depending on the polarisation, it reflects 74% across c and 79% along c, a contrast of 5 points.", "The absorption of a small sphere of it in water has no strong, clear peak between 0.5 and 5 eV, but rises to 104 μm² per μm³ by 5 eV. The sphere's plasmon needs ε₁ near −3.5 and a small ε₂.", "From 0.3 eV, the lowest energy that is looked at, to 0.86 eV, ε₁ is negative for one polarisation and positive for another, and that is the widest of several such stretches. But to count as hyperbolic it has to be larger in size than ε₂ in both, and no such range is 0.05 eV wide. Within that stretch it comes nearest at 0.63 eV, where ε is −70 + 195i across c and 56 + 157i along c."]}, "run_times": {"this_property": ["r²SCAN single point with independent-particle optics (8 atoms, 2,028 k-points, 1,014-point k-mesh for the optics, 145 bands, k·p interpolation between the k-points, spin-polarised): 91 s on 16 vCPUs (AMD EPYC)."]}}